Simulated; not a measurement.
{"formula": "C8H10ClN3O2", "space_group": "P-1", "property": "orbital make-up of the electronic states", "method": {"name": "r²SCAN+rVV10, with Löwdin's projections of the states", "program": "our DFT code", "known_error": "In our tests on 61 crystals, our DFT code and VASP agreed within 0.05 eV on a centre and 1 point on a share nine times in ten, but another choice of orbitals often changes a share by 10 to 60% of itself, and typically moves a centre by 0.1 eV, or by 0.3 for an early metal's d and 0.7 for a metal's p."}, "notes": ["Our DFT code projects the states on free atoms' orbitals, made orthogonal by Löwdin's method, and our own script averages over energy, so counts and shares are approximate.", "A shell's centre is the mean energy of the middle 80% of its filled states, over all its element's atoms, and its marks are the means around their 10% and 90% points. Its count includes its share of the bonds, so a formally empty shell has one too.", "What a shell has below the lowest energy that is counted, as in the 2s bands of N, O and F, is left out, so its count can be short.", "Energies are from the valence-band top, and states are counted down to −12 eV. A shell may have gaps between its marks, so its centre is a mean and needn't be a level. Weight in a distant band can pull a mark far out, and the centre too.", "The shares of the highest filled and the lowest empty state are means over any states that are degenerate with them. Those within 0.3 eV can differ, since a flatter band nearby can outweigh that state.", "The rest of the states lies in shells that aren't named, such as most elements' outer s, or in no orbital, as between the atoms.", "The remaining notes are on the crystal's structure and ground state.", "In a crystal of molecules, the gap in r²SCAN+rVV10 was typically 35 to 45% narrower than by G₀W₀ in our tests."], "values": {"filled_shells": {"C 2p": {"electrons_per_atom": 2.5, "centre_eV": -5.28, "lower_mark_eV": -9.4, "upper_mark_eV": -1.7}, "H 1s": {"electrons_per_atom": 0.6, "centre_eV": -6.26, "lower_mark_eV": -9.6, "upper_mark_eV": -3.5}, "O 2p": {"electrons_per_atom": 4.7, "centre_eV": -2.7, "lower_mark_eV": -6.4, "upper_mark_eV": -0.5}, "N 2p": {"electrons_per_atom": 3.7, "centre_eV": -5.32, "lower_mark_eV": -9.4, "upper_mark_eV": -0.8}, "Cl 3p": {"electrons_per_atom": 5.7, "centre_eV": -0.16, "lower_mark_eV": -0.6, "upper_mark_eV": 0.0}}, "shares_within_0.3_eV_of_the_valence_band_top_percent": {"Cl 3p": 83, "O 2p": 7, "N 2p": 4, "C 2p": 3, "H 1s": 1, "the rest": 2}, "shares_within_0.3_eV_of_the_conduction_band_bottom_percent": {"C 2p": 72, "N 2p": 20, "O 2p": 2, "H 1s": 1, "Cl 3p": 1, "the rest": 4}, "shares_of_the_highest_filled_state_percent": {"Cl 3p": 86, "N 2p": 6, "C 2p": 4, "O 2p": 2, "the rest": 1}, "shares_of_the_lowest_empty_state_percent": {"C 2p": 72, "N 2p": 19, "O 2p": 3, "H 1s": 1, "Cl 3p": 1, "the rest": 4}}, "structure": {"cell": {"a": 5.364, "b": 8.017, "c": 11.292, "alpha": 80.74, "beta": 85.17, "gamma": 72.57}, "sites": [["C", "2i", 0.0271, 0.0743, 0.1201], ["C", "2i", 0.0733, 0.214, 0.6024], ["C", "2i", 0.0655, 0.937, 0.2136], ["C", "2i", 0.1608, 0.7731, 0.4703], ["C", "2i", 0.2064, 0.7902, 0.8839], ["C", "2i", 0.3415, 0.9306, 0.6968], ["C", "2i", 0.3621, 0.3546, 0.2217], ["C", "2i", 0.3913, 0.7916, 0.7899], ["H", "2i", 0.0263, 0.3325, 0.646], ["H", "2i", 0.0571, 0.5237, 0.1294], ["H", "2i", 0.0531, 0.5968, 0.6015], ["H", "2i", 0.1787, 0.0742, 0.0503], ["H", "2i", 0.2517, 0.2063, 0.5469], ["H", "2i", 0.2408, 0.8256, 0.2191], ["H", "2i", 0.2431, 0.6832, 0.9583], ["H", "2i", 0.2869, 0.3778, 0.0433], ["H", "2i", 0.3683, 0.6184, 0.6096], ["H", "2i", 0.4773, 0.9397, 0.6218], ["O", "2i", 0.2912, 0.3989, 0.323], ["O", "2i", 0.3055, 0.867, 0.4381], ["N", "2i", 0.1195, 0.0631, 0.6976], ["N", "2i", 0.2005, 0.6461, 0.5648], ["N", "2i", 0.2333, 0.4281, 0.1228], ["Cl", "2i", 0.3256, 0.2975, 0.8661]], "relaxed_in": "r²SCAN+rVV10", "starting_structure": "a measured one from the Crystallography Open Database"}, "ground_state": {"method": "r²SCAN+rVV10", "program": "our DFT code", "energy_above_hull_meV_per_atom": 186, "magnetic_order": "none"}, "run_times": {"this_property": ["Our DFT code, r²SCAN+rVV10 single point with density of states (48 atoms, 60 k-points, 440-point k-mesh for the density of states): 1.8 min on 16 vCPUs (AMD EPYC)."]}}